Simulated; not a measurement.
{"formula": "LaCu3Zn2", "space_group": "Cmmm", "property": "optical response and colour of a metal", "method": {"name": "r²SCAN", "program": "dft", "known_error": "In our tests on 21 metals, its reflectance near 633 nm missed the measured one by 4 percentage points in the median, but by 19 to 28 in copper, TiN and AuAl₂, and in an earlier test by 38 in VN."}, "notes": ["The spectrum is that of independent particles, without local fields or spin–orbit coupling. The free electrons' damping isn't calculated, but taken as 0.1 eV. The transitions between bands are smeared by 0.1 eV, and their lifetimes, which would smooth peaks and dips, are left out.", "A reflectance is a flat surface's at normal incidence, and the colour is that of its mirror reflection in daylight. They and ε are means over polarisations. The film is free-standing and has that mean ε, and the sunlight is AM1.5G. The sphere is far smaller than the wavelength, and a value for a range is a mean over photon energy.", "r²SCAN puts the filled d bands of Cu too high, so any transitions from them begin too low, in a true metal by some tenths of an eV. r²SCAN misplaces the f levels of La, so the transitions from or to them are unreliable.", "The lowest plasmon is taken as the first energy at which ε₁ rises through zero with an ε₂ under 2, or under 5 if that zero is sharp. The strongest peak of energy loss can lie far higher. Over 8 eV ε₁ often grazes zero, so the plasmon can be many eV wide, and another zero could have counted. Its energy hasn't been tested against measurement."], "caution": "The crystal's structure or ground state is in some doubt; see the notes after the results.", "values": {"unscreened_plasma_energy_of_free_electrons_eV": 4.85, "least_unscreened_plasma_energy_over_polarisations_eV": 4.24, "polarisation_of_plasmon_and_onset": "along c", "lowest_plasmon_eV": 12.25, "interband_onset_eV": null, "reflectance_percent": {"450 nm": 48, "550 nm": 59, "633 nm": 72, "650 nm": 75}, "permittivity_at_633_nm": {"ε1": -11, "ε2": 9.3}, "interband_ε2": {"0.5 eV": 96, "0.75 eV": 72, "1 eV": 48, "1.25 eV": 30, "1.5 eV": 23, "2 eV": 8.9, "3 eV": 8.9, "5 eV": 7.8}, "plasmonic_quality_−ε1/ε2_at_633_nm": 1.2, "colour_CIELAB": {"L*": 82, "a*": 6, "b*": 11, "C*": 12}, "sunlight_absorbed_by_an_opaque_piece_percent": 30, "daylight_through_a_10_nm_film_percent": 39, "width_of_hyperbolic_range_eV": 0.0, "absorption_of_a_small_sphere_in_water_um2_per_um3": {"400 to 700 nm": 26, "700 to 1350 nm": 3.1}, "mean_interband_ε2_from_800_to_2500_nm": 51}, "structure": {"cell": {"a": 5.262, "b": 9.01, "c": 4.162}, "sites": [["La", "2a", 0, 0, 0], ["Cu", "2c", 0.5, 0, 0.5], ["Cu", "4i", 0, 0.3381, 0], ["Zn", "4f", 0.25, 0.25, 0.5]], "relaxed_in": "r²SCAN", "starting_structure": "a guess, made by putting other elements into another crystal's structure, and relaxing or resizing it with learned potentials"}, "ground_state": {"method": "r²SCAN", "program": "dft", "energy_above_hull_meV_per_atom": 0, "magnetic_order": "none"}, "notes_on_the_results": {"notes": ["The free electrons' plasma energy is 4.85 eV (4.5 along a, 4.2 along b and 5.7 along c). The plasmon is given for light polarised along c, where the crystal conducts best. That polarisation's ε₁ first rises through zero at 3.74 eV, but with an ε₂ of 5.2 that is too damped to count as a plasmon. The lowest zero that is sharp, or has little loss, is the plasmon at 12.25 eV.", "Up to 8 eV, the mean ε₂ of the transitions between bands has a local peak of 8.8 at 4.3 eV. For light polarised along c, the ε₂ of the transitions between bands is already over 1 at 0.3 eV, the lowest energy that is looked at, so no onset is given. A clear window, in which it stays under 1 just above the plasmon, is looked for only where the plasmon lies under 5 eV.", "At 633 nm, by axis, ε is −10 + 9.7i along a, −11 + 12i along b and −12 + 5.8i along c. Depending on the polarisation, it reflects 69% along a, 69% along b and 80% along c, a contrast of 12 points by the unrounded values.", "Between 0.5 and 5 eV, a small sphere of it in water absorbs with its most prominent peak at 3.56 eV, where its cross-section for each volume is 50 μm² per μm³ and ε is −1.1 + 5.4i for the polarisation that absorbs most. By 5 eV that cross-section has risen further, to 66. The sphere's plasmon needs ε₁ near −3.5 and a small ε₂.", "From 3.74 eV to 4.92 eV, ε₁ is negative for one polarisation and positive for another. But to count as hyperbolic it has to be larger in size than ε₂ in both, and no such range is 0.05 eV wide. Within that stretch it comes nearest at 4.04 eV, where ε is 0.42 + 9.0i along a, −1.4 + 8.3i along b and 1.2 + 6.3i along c.", "The remaining notes are on the crystal's structure and ground state.", "Learned potentials relaxed some other structures of this formula and put them higher, and DFT didn't calculate them, so one may still be lower."]}, "run_times": {"this_property": ["r²SCAN single point with independent-particle optics (6 atoms, 576 k-points, 144-point k-mesh for the optics, 91 bands, k·p interpolation between the k-points): 63 s on 4 vCPUs (AMD EPYC)."]}}